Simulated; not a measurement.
{"formula": "Ag6TeS2", "space_group": "C2/m", "property": "phonon spectrum", "method": {"name": "harmonic phonons by finite displacements in r²SCAN+rVV10", "program": "Our DFT code for the forces and phonopy 4.13 for the interpolation, with our own scripts for the force constants and sums", "known_error": "In our tests of r²SCAN, 11 of 136 crystals with a measured structure had an imaginary mode, and in 7 crystals whose lowest mode was at 20i to 73i cm⁻¹, VASP's lay within 9 cm⁻¹ of it."}, "notes": ["The force constants are from frozen waves at 6 distinct wavevectors, on a superlattice that is at least 8 Å across.", "The electrons are smeared by 0.15 eV, which weakens any anomaly that comes from the Fermi surface.", "The zone's boundary is listed only where a wave doubles the cell.", "In a metal an imaginary mode can depend on the functional: in our test on a compound without moments, one of about 70i cm⁻¹ in r²SCAN was a real 75 in PBEsol.", "The k-points can move a metal's low modes far: in our tests a denser mesh raised one by half in one metal, and made a large imaginary one real in another.", "The dispersion's lines are in the reciprocal axes of the conventional cell, and run from Γ up to the wave that doubles the primitive cell. A point with * is interpolated, which is least sure for the lowest branches, and can make a real mode imaginary. On a superlattice under 10 Å across, a low mode with * can be off by half or more, as one was in our test of HfVGe.", "A negative frequency is an imaginary one.", "Wavevectors q are in the reciprocal axes of the conventional cell.", "The values leave out spin–orbit coupling.", "The remaining notes are on the crystal's structure and ground state.", "r²SCAN+rVV10 puts Cu's and Ag's filled d levels too high, so such a compound's gap is typically 0.6 to 1.1 eV too narrow, and can close."], "caution": "Some of these results are doubtful; see the notes after them.", "structure": {"cell": {"a": 13.109, "b": 4.319, "c": 8.435, "beta": 114.26}, "sites": [["Ag", "4i", 0.0557, 0, 0.3444], ["Ag", "4i", 0.2951, 0, 0.4282], ["Ag", "4i", 0.356, 0, 0.8289], ["Te", "2a", 0, 0, 0], ["S", "4i", 0.1495, 0, 0.6639]], "relaxed_in": "r²SCAN+rVV10", "starting_structure": "a calculated one from the Alexandria database"}, "values": {"has_imaginary_modes": true, "most_imaginary_frequency_cm-1": -37, "most_imaginary_at": "q = (1/2, 1/2, 0)", "highest_frequency_cm-1": 294, "optical_frequencies_at_gamma_cm-1": [-19, 36, 40, 43, 44, 53, 58, 63, 64, 67, 76, 89, 93, 95, 105, 116, 126, 182, 224, 230, 242, 244, 262, 289], "frequencies_at_zone_boundary_cm-1": {"q = (1/2, 1/2, 0)": [-37, -15, 28, 29, 33, 35, 37, 43, 44, 65, 66, 75, 75, 85, 90, 95, 105, 116, 129, 145, 175, 248, 253, 256, 259, 261, 288], "q = (1/2, 1/2, 1/2)": [-33, -11, 28, 29, 33, 37, 39, 47, 61, 61, 64, 72, 79, 81, 90, 93, 105, 113, 130, 147, 171, 249, 254, 257, 259, 263, 287], "q = (1, 0, 1/2)": [-22, -13, 15, 33, 38, 44, 45, 52, 56, 59, 65, 68, 73, 76, 86, 94, 95, 104, 114, 123, 174, 221, 244, 244, 246, 259, 291], "q = (1, 0, 0)": [-19, -15, 15, 33, 35, 37, 47, 52, 54, 57, 63, 64, 77, 80, 88, 95, 98, 99, 105, 118, 182, 222, 239, 242, 243, 259, 294], "q = (0, 0, 1/2)": [-15, 10, 18, 25, 30, 41, 42, 52, 55, 59, 60, 60, 77, 78, 83, 95, 97, 110, 112, 115, 183, 225, 233, 240, 248, 268, 288]}, "dispersion_cm-1": {"(ζ, 0, 0)": {"ζ = 0": [-19, 0, 0, 0, 36, 40, 43, 44, 53, 58, 63, 64, 67, 76, 89, 93, 95, 105, 116, 126, 182, 224, 230, 242, 244, 262, 289], "ζ = 1/2*": [-16, 10, 11, 31, 35, 40, 45, 50, 53, 57, 60, 63, 76, 77, 82, 95, 98, 100, 113, 121, 182, 223, 235, 242, 244, 261, 290], "ζ = 1": [-19, -15, 15, 33, 35, 37, 47, 52, 54, 57, 63, 64, 77, 80, 88, 95, 98, 99, 105, 118, 182, 222, 239, 242, 243, 259, 294]}, "(0, ζ, 0)": {"ζ = 0": [-19, 0, 0, 0, 36, 40, 43, 44, 53, 58, 63, 64, 67, 76, 89, 93, 95, 105, 116, 126, 182, 224, 230, 242, 244, 262, 289], "ζ = 1/2*": [-36, 23, 27, 29, 33, 34, 37, 47, 48, 59, 63, 70, 79, 84, 85, 102, 105, 116, 124, 148, 174, 247, 253, 257, 259, 261, 288], "ζ = 1": [-19, -15, 15, 33, 35, 37, 47, 52, 54, 57, 63, 64, 77, 80, 88, 95, 98, 99, 105, 118, 182, 222, 239, 242, 243, 259, 294]}, "(0, 0, ζ)": {"ζ = 0": [-19, 0, 0, 0, 36, 40, 43, 44, 53, 58, 63, 64, 67, 76, 89, 93, 95, 105, 116, 126, 182, 224, 230, 242, 244, 262, 289], "ζ = 1/4*": [-17, 9, 10, 27, 33, 33, 43, 51, 54, 58, 60, 64, 66, 76, 92, 94, 95, 106, 114, 122, 183, 224, 231, 241, 246, 265, 288], "ζ = 1/2": [-15, 10, 18, 25, 30, 41, 42, 52, 55, 59, 60, 60, 77, 78, 83, 95, 97, 110, 112, 115, 183, 225, 233, 240, 248, 268, 288]}}, "density_of_states": {"bin_width_cm-1": 20, "percent_of_modes": [5, 13, 15, 14, 9, 9, 4, 1, 3, 1, 0, 4, 11, 3, 4], "percent_imaginary": 4.0}, "mean_frequency_cm-1": null, "zero_point_energy_meV_per_atom": null, "vibrational_entropy_J_per_K_mol_atoms": null, "isochoric_heat_capacity_J_per_K_mol_atoms": null}, "ground_state": {"method": "r²SCAN+rVV10", "program": "our DFT code", "energy_above_hull_meV_per_atom": 125, "magnetic_order": "none"}, "notes_on_the_results": {"notes": ["The imaginary modes weren't calculated again with more k-points, although too few can make one where the bands are steep.", "There are imaginary modes at 6 of the 6 wavevectors that were calculated. The lowest calculated mode is 37i cm⁻¹ at q = (1/2, 1/2, 0). It has 53% of its kinetic energy on Te and 45% on Ag. Te moves furthest. So the crystal, as calculated, would distort at 0 K, unless zero-point motion prevents it. Heat can make such a structure stable, which harmonic phonons can't show.", "The sums over the modes don't count as values, since they need every mode to be real. With every imaginary mode, which is 4.0% of all, taken as a real one of the same size, the sums over the zone give a mean frequency of 111 cm⁻¹, a zero-point energy of 20.7 meV per atom, and at 298 K an entropy of 49.5 and a heat capacity of 24.0 J/(K·mol of atoms). The lowest gap in the spectrum runs from 148 to 170 cm⁻¹.", "It's calculated as a metal, without LO–TO splitting, so if the real crystal has a gap, the top of each band of modes may be too low.", "The remaining notes are on the crystal's structure and ground state.", "Another structure of this formula, one from Alexandria in space group C2/c, lies 94 meV per atom below the crystal."]}, "run_times": {"this_property": ["Our DFT code, r²SCAN+rVV10 single point, 81 runs: from 12 s (9 atoms, 288 k-points) to 2.1 min (18 atoms, 144 k-points) on 16 vCPUs, summing to 81 min.", "phonopy, phonon spectrum and thermal properties from given force constants (9 atoms): 2 s on 4 vCPUs (AMD EPYC).", "phonopy, phonon density of states from given force constants (9 atoms): 2 s on 4 vCPUs (AMD EPYC).", "phonopy, phonon dispersion from given force constants (9 atoms): 1 s on 4 vCPUs (AMD EPYC).", "Together these used 22 vCPU-hours."]}}